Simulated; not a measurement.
{"formula": "Sc2O2(SeO3)", "space_group": "P2_1/c", "property": "band gap under pressure", "method": {"name": "r²SCAN, from cells of slightly less and more volume with the shape and atoms relaxed, at 0 K", "program": "dft", "known_error": "In our tests of r²SCAN on nine mostly stiff crystals without moments, the gap's dE/d ln V was on average 1.0 eV from the measured one and its dE/dP 7 meV per GPa, though a soft crystal's error per GPa can be many times that."}, "notes": ["The remaining notes are on the crystal's structure and ground state.", "The gap in r²SCAN is typically 20 to 30% too narrow, by our tests."], "values": {"gap_slope_with_pressure_meV_per_GPa": 16.0, "gap_slope_with_log_volume_eV": -1.46, "least_direct_gap_slope_with_log_volume_eV": -1.46, "hydrostatic_bulk_modulus_GPa": 91.1}, "structure": {"cell": {"a": 7.9, "b": 5.277, "c": 11.22, "beta": 113.14}, "sites": [["Sc", "4e", 0.0191, 0.0453, 0.1503], ["Sc", "4e", 0.1984, 0.0199, 0.4989], ["Se", "4e", 0.4047, 0.109, 0.8346], ["O", "4e", 0.0365, 0.7498, 0.5323], ["O", "4e", 0.1118, 0.6386, 0.8209], ["O", "4e", 0.2584, 0.1394, 0.9145], ["O", "4e", 0.2672, 0.2341, 0.6867], ["O", "4e", 0.4531, 0.6473, 0.1008]], "relaxed_in": "r²SCAN", "starting_structure": "a calculated one from the Materials Cloud three-dimensional crystals database, as copied in the data set Massive Atomic Diversity"}, "ground_state": {"method": "r²SCAN", "program": "dft", "energy_above_hull_meV_per_atom": 0, "band_gap_eV": 4.69, "magnetic_order": "none"}, "notes_on_the_results": {"notes": ["With 2% less and more volume (steps of 0.02 in ln V), and the shape and atoms relaxed, the pressure changes by +1.88 and −1.76 GPa, which is a bulk modulus of 91.1 GPa. Each 1% of volume changes a by 0.47%, b by 0.33% and c by 0.30%, and the angles too.", "The r²SCAN gap changes by +29 meV when squeezed and by −30 meV when stretched, so dE/d ln V is −1.46 eV and dE/dP is 16.0 meV per GPa.", "The least direct gap changes by +29 meV when squeezed and by −30 meV when stretched, so its dE/d ln V is −1.46 eV and its dE/dP is 16.0 meV per GPa."]}, "run_times": {"this_property": ["r²SCAN relaxation in a fixed cell, 7 runs (32 atoms, 96 k-points): from 26 s (2 steps) to 54 s (6 steps) on 16 vCPUs (AMD EPYC), summing to 4.7 min.", "r²SCAN single point with band energies, 3 runs (32 atoms, 24 k-points, bands at 55 k-points): 18 to 21 s each on 16 vCPUs (AMD EPYC), summing to 57 s.", "Together these used 91 vCPU-minutes."]}}